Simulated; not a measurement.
{"title": "SbH₂* → SbH* + H*, at neighbouring atoms of two dimers in one row (Ge–SbH₂ and Ge–H) on Ge(001)-2×1", "sort": "decomposition of an adsorbed fragment", "process": "epitaxy on Ge from the vapour, or its doping, pretreatment or contamination", "equation": "SbH₂* → SbH* + H*", "surface": "Ge(001)-2×1: rows of dimers, eight to a cell. It is clean but for the reacting site. The site is neighbouring atoms of two dimers in one row (Ge and Ge), of which the first bears SbH₂ and the second H. In the equation, * marks a group on the surface.", "series": [{"series": "decomposition of an adsorbed fragment, as the reaction changes (crystal: Ge; face: (001)-2×1; cover of the other sites: none; site: neighbouring atoms of two dimers in one row; other atom's group: H)", "what_changes": "the reaction", "here": "SbH₂* → SbH* + H*, at neighbouring atoms of two dimers in one row (Ge–SbH₂ and Ge–H)"}, {"series": "decomposition of an adsorbed fragment, as the site changes (reaction: SbH₂* → SbH* + H*; crystal: Ge; face: (001)-2×1; cover of the other sites: none; other atom's group: H)", "what_changes": "the site", "here": "at neighbouring atoms of two dimers in one row (Ge–SbH₂ and Ge–H)"}, {"series": "decomposition of an adsorbed fragment, as the crystal changes (reaction: SbH₂* → SbH* + H*; face: (001)-2×1; cover of the other sites: none; site: neighbouring atoms of two dimers in one row; other atom's group: H)", "what_changes": "the crystal", "here": "Ge, at neighbouring atoms of two dimers in one row (Ge–SbH₂ and Ge–H)"}], "method": {"slab": "The slab has 7 atomic layers, and was built at the bulk's r²SCAN+rVV10 lattice constants. Its lowest two layers are held, as is the underside's ending of H. The top's reconstruction and cover were chosen, and weren't tested against others. For this record DFT relaxed all but the 64 held atoms of the slab's 148 (Ge₁₁₂SbH₃₅), in a periodic cell of 16.00 by 16.00 Å at 90° (2.56 nm²) that is 25 Å high.", "dft": "Plane-wave PAW DFT in our DFT code, with a cutoff of 510 eV (around which the plane waves fade out), the single k-point (0.25, 0.25), Gaussian smearing of 0.02 eV and a dipole correction. Structures were converged on r²SCAN+rVV10's own forces, to 0.03 eV/Å unless a doubt says otherwise, by our optimiser, in which a learned potential only chooses the next point. Each energy is then a single point with a search for lower electronic states, magnetic ones included. The values in HSE06-D3(BJ), rev-vdW-DF2 and RPBE are such single points on r²SCAN+rVV10's structures, and not those methods' own minima or saddles. RPBE has no dispersion term, so can put a state that dispersion binds, as it does a large adsorbed molecule, far too high.", "search": "Paths were searched with the potential PET-MAD (PET-MAD-S 1.6, learned from r²SCAN without spin), with D3(BJ) added. From 3 choices of reacting atoms it relaxed 95 poses with the bonds half made, tried to climb from 5 of them to saddles, and drove the bonds from 10 other starts, and found 3 paths, repeats included. The choices were of these sorts: the group's H moves to a surface Ge atom that is bonded to its site, and its Sb atom bonds to a surface Ge atom that is bonded to its site; the group's H moves to a surface Ge atom that is bonded to its site, and its Sb atom bonds to a surface Ge atom that is two bonds from its site; the group's H moves to a surface Ge atom that is two bonds from its site, and its Sb atom bonds to a surface Ge atom that is bonded to its site. One of the lowest paths was then tried in DFT. Each saddle has a negative curvature in DFT, and was followed down on both sides. A lower path, or another reaction altogether, may exist.", "zero_point_terms": "They are harmonic, from the vibrations of 9 atoms at and around the reacting bonds, with all the others held. Each is for r²SCAN+rVV10's own states, and needn't suit a method whose value is between others.", "warnings": "The optimiser's points go through the program's interface for dynamics, which can warn of a trajectory's energy whenever the search jumps to an unrelated structure. A real change of electronic state at a given structure shows against its single point, and is then listed as a doubt."}, "known_errors": ["This sort of step missed our check against measurements. Against a barrier that we estimated from the measured lifetime of SiH₃ on Si(001) and an assumed prefactor, with zero-point terms added and the lowest of our mechanisms, r²SCAN+rVV10 was 0.34 eV too low (36% of its size). On the same structures the error was 0.34 eV (37%) in HSE06-D3(BJ), 0.53 eV (56%) in rev-vdW-DF2, 0.40 eV (43%) in RPBE.", "In 94 random steps of this kind, a second search with two to four times the tries found a path more than 0.1 eV lower, or one with no barrier, in 6, where barriers averaged 1.0 eV. Six slower ones hadn't ended, and neither search can find a mechanism that wasn't among its routes.", "On our structures, mostly of non-metals, VASP's single points repeated 133 of r²SCAN+rVV10's barriers to 0.008 eV on average (1% of their mean size), and 159 reaction energies to 0.012 eV (1%). A finer k-mesh moved such values by under 0.01 eV on average (under 1%), and by 0.17 eV at most.", "Energies are electronic ones, extrapolated to no smearing, with no zero-point, thermal or entropy terms and no spin–orbit coupling. They hold for this slab and coverage, and the slab's size wasn't varied for this case."], "doubts": ["Some of these results are doubtful; see the notes after them."], "reacting_bonds": {"site_and_mechanism": "the group's H moves to a surface Ge atom that is bonded to its site, and its Sb atom bonds to a surface Ge atom that is bonded to its site", "bonds_to_form": ["H148–Ge12", "Sb146–Ge12"], "bonds_to_break": ["Sb146–H148"], "bonds_free_to_break_or_stay": ["Ge11–Ge12"]}, "outcome": "Two saddles were found on the path.", "values": [{"quantity": "barrier", "definition": "The energy of saddle 1 less that of the surface before the step. It's the path's largest rise from a minimum to a later saddle. The path itself starts 0.10 eV above the latter, and no barrier between those two was calculated. In HSE06-D3(BJ), rev-vdW-DF2 and RPBE, another of the path's saddles or minima gives a larger value, which is the one given.", "eV": {"r²SCAN+rVV10": 0.15, "HSE06-D3(BJ)": 0.24, "rev-vdW-DF2": 0.15, "RPBE": 0.2}, "agreement": "The slab's 3 methods with dispersion span 0.09 eV, or 60% of r²SCAN+rVV10's value.", "zero_point_term_to_add_eV": {"r²SCAN+rVV10": 0.0}}, {"quantity": "reverse barrier", "definition": "The energy of saddle 1 less that of the path's end. It's the largest such rise on the way back from the path's end. In HSE06-D3(BJ), rev-vdW-DF2 and RPBE, another of the path's saddles or minima gives a larger value, which is the one given.", "eV": {"r²SCAN+rVV10": 0.5, "HSE06-D3(BJ)": 0.56, "rev-vdW-DF2": 0.43, "RPBE": 0.38}, "agreement": "The slab's 3 methods with dispersion span 0.13 eV, or 26% of r²SCAN+rVV10's value.", "zero_point_term_to_add_eV": {"r²SCAN+rVV10": -0.03}}, {"quantity": "reaction energy", "definition": "The energy of the path's end less that of the surface before the step. It's negative where the step releases energy. The product is the minimum in which this path ends, and may not be the lowest.", "eV": {"r²SCAN+rVV10": -0.34, "HSE06-D3(BJ)": -0.32, "rev-vdW-DF2": -0.28, "RPBE": -0.17}, "agreement": "The slab's 3 methods with dispersion agree on the sign, and span 0.06 eV, or 18% of r²SCAN+rVV10's value. RPBE, without dispersion, has the same sign as r²SCAN+rVV10.", "zero_point_term_to_add_eV": {"r²SCAN+rVV10": 0.03}}, {"quantity": "reaction energy to the lowest product found", "definition": "The same equation's energy, to the lowest product of a separate search over sites and conformers, which a learned potential proposed and DFT relaxed. No path to that product was calculated. This case's series take this value. Its route or site, before it relaxed: the group's H moves to a surface Ge atom that is two bonds from its site, and its Sb atom bonds to a surface Ge atom that is bonded to its site. In it Ge7 is bonded to H148, Ge23, Ge19 and Ge8; Ge12 is bonded to Ge28, Ge24, Ge11 and Sb146; Sb146 is bonded to H147, Ge11 and Ge12; H148 is bonded to Ge7. It's the lower of the two in r²SCAN+rVV10, but in rev-vdW-DF2 and RPBE the product of the plain reaction energy lies lower.", "eV": {"r²SCAN+rVV10": -0.65, "HSE06-D3(BJ)": -0.48, "rev-vdW-DF2": -0.11, "RPBE": -0.09}, "agreement": "The slab's 3 methods with dispersion agree on the sign, and span 0.54 eV, or 83% of r²SCAN+rVV10's value. RPBE, without dispersion, has the same sign as r²SCAN+rVV10."}], "rate_constants": {"about": "log₁₀ of rates in s⁻¹ over one saddle at one site, by harmonic transition-state theory. Each takes its method's energies, and r²SCAN+rVV10's quantum vibrations of the atoms that the zero-point terms cover, with those under 50 cm⁻¹ raised to that. The spread is that of the methods with dispersion. It isn't the whole error, since tunnelling, other paths, anharmonic motion and the other atoms' entropy are left out. None is given where a barrier is too low for the theory, or from a molecule that the method binds by under 3kT. They haven't been checked against measurements, and aren't rates of growth or etching.", "tables": [{"of": "From the surface before the step over saddle 1. In HSE06-D3(BJ) and RPBE another saddle or minimum gives a larger rise, so there the step is probably slower.", "rates": [{"celsius": 300, "log10_per_second": {"r²SCAN+rVV10": 10.8, "HSE06-D3(BJ)": 10.4, "rev-vdW-DF2": 10.9, "RPBE": 10.8}, "spread_in_decades": 0.5}, {"celsius": 400, "log10_per_second": {"r²SCAN+rVV10": 11.0, "HSE06-D3(BJ)": 10.6, "rev-vdW-DF2": 11.1, "RPBE": 11.0}, "spread_in_decades": 0.5}, {"celsius": 500, "log10_per_second": {"r²SCAN+rVV10": 11.1, "HSE06-D3(BJ)": 10.8, "rev-vdW-DF2": 11.2, "RPBE": 11.1}, "spread_in_decades": 0.4}]}, {"of": "Backwards from the path's end over saddle 1. In HSE06-D3(BJ) and RPBE another saddle or minimum gives a larger rise, so there the step is probably slower.", "rates": [{"celsius": 300, "log10_per_second": {"r²SCAN+rVV10": 8.6, "HSE06-D3(BJ)": 8.4, "rev-vdW-DF2": 9.3, "RPBE": 10.1}, "spread_in_decades": 0.9}, {"celsius": 400, "log10_per_second": {"r²SCAN+rVV10": 9.2, "HSE06-D3(BJ)": 9.0, "rev-vdW-DF2": 9.9, "RPBE": 10.5}, "spread_in_decades": 0.9}, {"celsius": 500, "log10_per_second": {"r²SCAN+rVV10": 9.7, "HSE06-D3(BJ)": 9.5, "rev-vdW-DF2": 10.2, "RPBE": 10.8}, "spread_in_decades": 0.7}]}]}, "states": {"about": "All of these are r²SCAN+rVV10's, unless a key names another method. An atom's number is its place in the cell, and a bonded neighbour is any atom within about 1.3 times the sum of the covalent radii, which at a saddle can be a mere contact. Energies count from the surface before the step, with any arriving gas far away. An imaginary wavenumber is from DFT's curvature along a direction that the optimiser's model gave, so its size is a lower limit. Stiff vibrations are the harmonic ones above 1300 cm⁻¹, of the atoms around the reacting bonds alone. Bader's charges are left out where their basins were doubtful, and on a slab with covalent bonds between like atoms, where their signs can mislead. Löwdin's are on another scale, and are too positive by the electrons that their orbitals miss, as their mean shows. A slab's gap and edges are those of the whole thin slab at its k-points, surface states and underside included, so they aren't the material's own. Those points omit Γ, so they can overstate even the slab's gap, and serve only to compare states. The dipole is the whole cell's, and is positive where its positive end is on top.", "in_order": [{"state": "the surface before the step", "is": "a minimum", "energy_eV": 0.0, "lengths_Å": {"H148–Ge12": 4.51, "Sb146–Ge12": 4.26, "Sb146–H148": 1.71, "Ge11–Ge12": 2.59}, "stiff_vibrations_per_cm": [1865, 1918], "bonded_neighbours_Å": {"Ge11": "Ge27 2.46, Ge23 2.47, Ge12 2.59, Sb146 2.65", "Ge12": "Ge28 2.53, Ge24 2.53, Ge11 2.59", "Sb146": "H148 1.71, H147 1.72, Ge11 2.65", "H148": "Sb146 1.71"}, "loewdin_charges_e": {"Ge11": -0.02, "Ge12": -0.09, "Sb146": 0.24, "H148": -0.05, "mean of all atoms": 0.03}, "gap_eV": {"r²SCAN+rVV10": 0.73, "HSE06-D3(BJ)": 1.07}, "band_edges_from_the_vacuum_eV": {"r²SCAN+rVV10": {"highest_filled": -5.12, "lowest_empty": -4.4}, "HSE06-D3(BJ)": {"highest_filled": -5.23, "lowest_empty": -4.16}}, "dipole_e_Å": -0.09}, {"state": "the path's start", "is": "a minimum", "energy_eV": 0.1, "lengths_Å": {"H148–Ge12": 3.7, "Sb146–Ge12": 4.04, "Sb146–H148": 1.72, "Ge11–Ge12": 2.48}}, {"state": "saddle 1", "is": "a saddle", "energy_eV": 0.15, "lengths_Å": {"H148–Ge12": 2.54, "Sb146–Ge12": 3.49, "Sb146–H148": 1.75, "Ge11–Ge12": 2.46}, "angles_deg": {"Sb146–H148–Ge12": 108, "Ge11–Ge12–H148": 78, "H148–Sb146–Ge12": 44, "Ge11–Ge12–Sb146": 50}, "imaginary_wavenumber_per_cm": 33, "stiff_vibrations_per_cm": [1745, 1905], "bonded_neighbours_Å": {"Ge11": "Ge27 2.45, Ge12 2.46, Ge23 2.46, Sb146 2.68", "Ge12": "Ge24 2.44, Ge28 2.44, Ge11 2.46", "Sb146": "H147 1.72, H148 1.75, Ge11 2.68", "H148": "Sb146 1.75"}, "loewdin_charges_e": {"Ge11": -0.03, "Ge12": 0.19, "Sb146": 0.33, "H148": -0.06, "mean of all atoms": 0.03}, "gap_eV": {"r²SCAN+rVV10": 0.69, "HSE06-D3(BJ)": 1.02}, "dipole_e_Å": 0.03}, {"state": "intermediate 1", "is": "a minimum", "energy_eV": 0.08, "lengths_Å": {"H148–Ge12": 1.83, "Sb146–Ge12": 3.05, "Sb146–H148": 1.89, "Ge11–Ge12": 2.49}}, {"state": "saddle 2", "is": "a saddle", "energy_eV": 0.13, "lengths_Å": {"H148–Ge12": 1.61, "Sb146–Ge12": 2.97, "Sb146–H148": 2.32, "Ge11–Ge12": 2.62}, "angles_deg": {"Sb146–H148–Ge12": 97, "Ge11–Ge12–H148": 105, "H148–Sb146–Ge12": 33, "Ge11–Ge12–Sb146": 55}, "imaginary_wavenumber_per_cm": 181, "stiff_vibrations_per_cm": [1676, 1890], "bonded_neighbours_Å": {"Ge11": "Ge27 2.45, Ge23 2.47, Ge12 2.62, Sb146 2.58", "Ge12": "H148 1.61, Ge24 2.46, Ge28 2.50, Ge11 2.62, Sb146 2.97", "Sb146": "H147 1.72, Ge11 2.58, Ge12 2.97", "H148": "Ge12 1.61"}, "loewdin_charges_e": {"Ge11": -0.01, "Ge12": 0.08, "Sb146": 0.4, "H148": -0.01, "mean of all atoms": 0.03}, "gap_eV": {"r²SCAN+rVV10": 0.68, "HSE06-D3(BJ)": 1.0}, "dipole_e_Å": 0.13}, {"state": "the path's end", "is": "a minimum", "energy_eV": -0.34, "lengths_Å": {"H148–Ge12": 1.55, "Sb146–Ge12": 2.68, "Sb146–H148": 3.36, "Ge11–Ge12": 3.62}, "stiff_vibrations_per_cm": [1866, 1999], "bonded_neighbours_Å": {"Ge11": "Ge27 2.41, Ge23 2.42, Sb146 2.60", "Ge12": "H148 1.55, Ge24 2.45, Ge28 2.46, Sb146 2.68", "Sb146": "H147 1.72, Ge11 2.60, Ge12 2.68", "H148": "Ge12 1.55"}, "loewdin_charges_e": {"Ge11": 0.15, "Ge12": 0.07, "Sb146": 0.24, "H148": -0.03, "mean of all atoms": 0.03}, "gap_eV": {"r²SCAN+rVV10": 0.65, "HSE06-D3(BJ)": 0.98}, "dipole_e_Å": -0.07}]}, "structures": {"about": "Positions in Å of the reacting groups and the atoms that hold them, with the vacuum along +z. The slab is periodic in its plane, so two bonded atoms may be printed a cell apart. The minima and saddles are r²SCAN+rVV10's.", "the path's start": "Ge11 8.66 7.98 15.25; Ge12 11.11 8.11 14.84; Ge23 8.09 5.88 14.11; Ge24 11.95 5.98 14.04; Ge27 8.07 10.07 14.10; Ge28 11.93 10.27 14.12; Sb146 8.46 7.98 17.89; H147 9.76 6.87 18.00; H148 9.55 9.31 17.97", "saddle 1": "Ge11 8.67 7.99 15.19; Ge12 11.10 8.09 14.82; Ge23 8.09 5.85 14.11; Ge24 11.95 5.94 14.05; Ge27 8.08 10.10 14.09; Ge28 11.91 10.28 14.10; Sb146 9.27 8.06 17.79; H147 9.58 6.37 17.75; H148 10.93 8.37 17.34", "saddle 2": "Ge11 8.66 7.99 15.16; Ge12 11.28 8.06 15.08; Ge23 8.14 5.82 14.10; Ge24 11.90 5.92 14.04; Ge27 8.13 10.11 14.06; Ge28 11.86 10.27 14.07; Sb146 9.63 8.12 17.55; H147 9.77 6.41 17.59; H148 11.75 8.07 16.62", "the path's end": "Ge11 8.38 7.97 15.11; Ge12 11.99 8.06 15.37; Ge23 8.04 5.80 14.10; Ge24 11.97 6.00 14.06; Ge27 8.06 10.11 14.05; Ge28 11.95 10.18 14.12; Sb146 9.99 8.07 17.15; H147 9.99 6.35 17.24; H148 13.24 7.99 16.29"}, "notes_on_the_results": {"doubts": ["A further relaxation, which began with an unpaired electron on each lone dangling bond, lowered the lowest product by 0.06 eV in r²SCAN+rVV10, and the values use that form. The way to it wasn't calculated, and any other state with two such bonds may be too high by about as much."]}, "run_times": ["relaxations with the learned potential PET-MAD and D3(BJ) (148 atoms): 79 s on 8 vCPUs (AMD EPYC).", "r²SCAN+rVV10 relaxation in our DFT code, with the learned potential PET-MAD choosing the steps, 13 runs (148 to 150 atoms): 91 to 1,152 s each on 16 vCPUs (AMD EPYC, Intel Xeon).", "r²SCAN+rVV10 single point in our DFT code, with a search for lower electronic states, 14 runs (148 atoms): 204 to 1,396 s each on 16 vCPUs (AMD EPYC, Intel Xeon).", "search for the step's paths with the learned potential PET-MAD and D3(BJ) (148 atoms): 2,711 s on 16 vCPUs (AMD EPYC).", "r²SCAN+rVV10 search for saddles and their ends in our DFT code, with the learned potential PET-MAD choosing the steps (148 atoms): 2,327 s on 16 vCPUs (AMD EPYC).", "rev-vdW-DF2 single point in our DFT code, with a search for lower electronic states, 2 runs (148 atoms): 314 to 702 s each on 16 vCPUs (AMD EPYC 9755, Intel Xeon).", "RPBE single point in our DFT code, with a search for lower electronic states, 2 runs (148 atoms): 336 to 514 s each on 16 vCPUs (AMD EPYC 9755, Intel Xeon 6975P-C).", "HSE06-D3(BJ) single point in our DFT code, with a search for lower electronic states, 2 runs (148 atoms): 36 to 38 s each on one H100.", "rev-vdW-DF2 single points on 3 structures in our DFT code, with a search for lower electronic states (148 atoms): 842 s on 16 vCPUs (AMD EPYC 9755).", "RPBE single points on 3 structures in our DFT code, with a search for lower electronic states (148 atoms): 595 s on 16 vCPUs (Intel Xeon).", "HSE06-D3(BJ) single points on 3 structures in our DFT code, with a search for lower electronic states (148 atoms): 113 s on one H100.", "r²SCAN+rVV10 force constants by finite differences in our DFT code, 4 runs (148 atoms): 1,380 to 3,522 s each on 16 vCPUs (AMD EPYC, AMD EPYC 9755, Intel Xeon, Intel Xeon Platinum 8375C).", "search for the lowest product with the learned potential PET-MAD and D3(BJ) (148 atoms): 478 s on 16 vCPUs (Intel Xeon)."]}